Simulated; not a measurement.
{"formula": "InAl7N8", "space_group": "Cm", "property": "a calculation that gave no result", "of": {"calculation": "a search for hops corrected by DFT", "settings": {"ion": "N", "by": "vacancy", "directions": 3}}, "method": {"name": "a search for hops corrected by DFT, for the crystal as relaxed in r²SCAN", "program": "UPET 0.3.1, and the DFT code"}, "notes": ["The remaining notes are on the crystal's structure and ground state.", "The gap in r²SCAN is typically 20 to 30% too narrow, by our tests."], "structure": {"cell": {"a": 10.17, "b": 6.314, "c": 7.463, "beta": 132.77}, "sites": [["In", "2a", 0, 0, 0], ["Al", "2a", 0.0872, 0, 0.6678], ["Al", "2a", 0.5007, 0, 0.0077], ["Al", "2a", 0.5767, 0, 0.6676], ["Al", "4b", 0.2497, 0.2528, 0.5039], ["Al", "4b", 0.3372, 0.2498, 0.1753], ["N", "2a", 0.2086, 0, 0.0022], ["N", "2a", 0.277, 0, 0.6696], ["N", "2a", 0.6919, 0, 0.0059], ["N", "2a", 0.7505, 0, 0.6437], ["N", "4b", 0.0273, 0.2674, 0.1858], ["N", "4b", 0.4389, 0.2528, 0.5055]], "relaxed_in": "r²SCAN", "starting_structure": "an ordered model of a disordered alloy, made by putting other elements into a structure from the Materials Project or the Crystallography Open Database and relaxing it with the learned potential PET-OMat"}, "ground_state": {"method": "r²SCAN", "program": "dft", "energy_above_hull_meV_per_atom": 46, "magnetic_order": "none"}, "notes_on_the_results": {"notes": ["No barrier is given for N by vacancies in all three directions, since DFT didn't settle the saddle in 10 steps from the learned potential's structure. The search ran in the learned potential PET-MAD, in a supercell of 64 atoms that repeats every 9.8 Å, with the crystal's lattice held. The vacancy is made by removing N³⁻, against a uniform background charge. A real vacancy may take a lower charge than that. As the potential relaxes it in this supercell, without DFT, the vacancy is lowest at N5. It is as low at N4, 0.20 eV higher at N1, 1.75 eV higher at N6 and 1.77 eV higher at N2. In r²SCAN, N4 is the lowest, and N5 is 0.21 eV higher, N1 is 0.44 eV higher and N6 is 0.69 eV higher. Energies are counted from the vacancy's lowest form, and the potential's values, in the same supercell, are in brackets. Those come from structures that the potential relaxed and DFT didn't. The vacancy's hops calculated in r²SCAN are one from N5 to N2, of 3.14 Å along ⟨112⟩, with its saddle at 2.70 eV (5.34); one from N5 to N3, of 3.13 Å, at 2.71 eV (5.33); one from N5 to N6, of 3.11 Å, at 2.81 eV (5.46); one from N1 to N3, of 3.16 Å, at 2.82 eV (5.51); one from N5 to N1, of 2.92 Å, at 2.88 eV (3.83); one from N1 to N6, of 3.14 Å, at 2.89 eV (5.41); one from N5 to N6, of 3.07 Å, at 2.98 eV (5.23); one from N4 to N6, of 3.04 Å, at 3.08 eV (5.13); one from N4 to N5, of 2.91 Å along ⟨112⟩, at 3.45 eV (4.05); one from N1 to N2, of 3.00 Å in the ac plane, at 3.86 eV (5.39). DFT's steps broke off before they had settled the saddle at 2.98 eV, so that energy is only the last step's, and is no result. The potential's own energies, on structures that it relaxed and DFT didn't, give 5.46 eV in this supercell. Taken as they stand, DFT's give a path in all three directions at 2.89 eV. That figure comes from a run that broke down, so it is no result. In the supercell the potential has 5.51 eV for the saddle that limits its own easiest path, and on the same structures, with no atom moved, a second potential, PET-OMat, has 5.10 eV."]}, "run_times": {"this_calculation": ["The learned potential PET-MAD, relaxations and nudged elastic bands for a vacancy's hops (63 atoms, at least 30 paths, minima and saddles relaxed again with 319 atoms): 34 min on 16 vCPUs (AMD EPYC).", "The learned potential PET-MAD, finite-difference Hessian to precondition DFT's steps, 14 runs (63 atoms): 34 to 74 s each on 4 vCPUs, summing to 11 min.", "r²SCAN single point, 109 runs (63 atoms, 1 k-point, charged cell): 8 to 30 s each on 4 vCPUs, summing to 22 min.", "Together these used 11 vCPU-hours."]}}